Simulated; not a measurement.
{"formula": "Ag3AuSe2", "space_group": "I4_132", "property": "phonon spectrum", "method": {"name": "harmonic phonons by finite displacements in r²SCAN", "program": "The DFT code for the forces and phonopy 4.13 for the interpolation, with our own scripts for the force constants and sums", "known_error": "In our tests of r²SCAN on insulators without moments, the highest optical frequency at Γ, without any longitudinal shift, was typically 1.3% from the measured one (91 crystals) and the entropy at 298 K 1.2% (62), with nine in ten within about 6 and 4%, but one soft polar mode was 30% too low."}, "notes": ["The force constants are from frozen waves at 3 distinct wavevectors, on a superlattice that is at least 17 Å across.", "The LO–TO splitting is from Born charges and ε∞ found by perturbation theory with r²SCAN.", "The optical frequencies at Γ are without the shift of the longitudinal modes.", "The sums over the modes are given whether or not the crystal survives to each temperature, and leave out anharmonicity and thermal expansion.", "An instability between the calculated wavevectors could be missed, as could a weak one to a uniform strain.", "The Debye temperature is that of a Debye spectrum with the same mean frequency, and can lie far from the usual one, which rests on the sound waves.", "The dispersion's lines are in the reciprocal axes of the conventional cell, and run from Γ up to the wave that doubles the primitive cell. A point with * is interpolated, which is least sure for the lowest branches, and can make a real mode imaginary. At ζ = 0 the longitudinal modes have their shift for that direction.", "The values leave out spin–orbit coupling.", "The remaining notes are on the crystal's structure and ground state.", "r²SCAN puts Cu's and Ag's filled d levels too high, so such a compound's gap is typically 0.6 to 1.1 eV too narrow, and can close."], "caution": "The crystal's structure or ground state is in some doubt; see the notes after the results.", "structure": {"cell": {"a": 10.036}, "sites": [["Ag", "24f", 0.3708, 0, 0.25], ["Au", "8a", 0.125, 0.125, 0.125], ["Se", "16e", 0.2675, 0.2675, 0.2675]], "relaxed_in": "r²SCAN", "starting_structure": "a measured one from the Crystallography Open Database"}, "values": {"has_imaginary_modes": false, "highest_frequency_cm-1": 219, "optical_frequencies_at_gamma_cm-1": [30, 30, 31, 31, 31, 34, 34, 34, 35, 38, 38, 38, 51, 51, 51, 52, 52, 52, 52, 52, 57, 57, 57, 58, 58, 58, 66, 69, 69, 69, 69, 74, 74, 74, 76, 76, 83, 83, 83, 88, 88, 88, 89, 89, 104, 104, 104, 104, 104, 104, 129, 129, 129, 148, 148, 148, 152, 152, 153, 153, 153, 180, 180, 180, 184, 211, 212, 212, 212], "highest_longitudinal_frequency_at_gamma_cm-1": 214, "frequencies_at_zone_boundary_cm-1": {"N": [22, 22, 24, 26, 31, 31, 32, 33, 40, 40, 41, 43, 43, 44, 46, 48, 50, 51, 52, 53, 54, 54, 55, 56, 59, 60, 62, 63, 65, 67, 69, 69, 71, 71, 72, 74, 76, 76, 78, 80, 81, 82, 83, 84, 91, 95, 97, 97, 104, 109, 112, 121, 122, 129, 136, 139, 140, 144, 149, 150, 152, 154, 154, 154, 176, 176, 181, 182, 212, 212, 216, 219], "H": [29, 29, 29, 31, 31, 32, 36, 36, 36, 43, 43, 43, 43, 43, 50, 50, 50, 53, 53, 53, 56, 57, 57, 59, 59, 59, 61, 62, 62, 62, 66, 66, 72, 72, 72, 74, 74, 74, 81, 81, 88, 88, 88, 89, 89, 89, 94, 112, 130, 130, 130, 134, 134, 136, 136, 136, 137, 137, 137, 145, 145, 145, 152, 152, 174, 177, 177, 177, 216, 218, 218, 218]}, "dispersion_cm-1": {"(ζ, 0, 0)": {"ζ = 0": [0, 0, 0, 30, 30, 31, 31, 31, 34, 34, 34, 35, 38, 38, 39, 51, 51, 51, 52, 52, 52, 52, 52, 57, 57, 57, 58, 58, 58, 66, 69, 69, 69, 70, 74, 74, 74, 76, 76, 83, 83, 83, 88, 88, 88, 89, 89, 104, 104, 104, 104, 104, 118, 129, 129, 139, 148, 148, 148, 152, 152, 153, 153, 153, 180, 180, 180, 184, 211, 212, 212, 214], "ζ = 1/2*": [20, 21, 28, 29, 30, 33, 34, 36, 37, 37, 40, 40, 41, 45, 47, 49, 50, 51, 52, 53, 53, 54, 55, 56, 56, 58, 60, 61, 62, 64, 68, 69, 72, 73, 73, 74, 74, 76, 78, 80, 80, 83, 87, 88, 92, 93, 98, 102, 105, 114, 116, 116, 124, 131, 134, 137, 141, 144, 148, 149, 151, 153, 153, 155, 177, 178, 179, 180, 213, 214, 215, 217], "ζ = 1": [29, 29, 29, 31, 31, 32, 36, 36, 36, 43, 43, 43, 43, 43, 50, 50, 50, 53, 53, 53, 56, 57, 57, 59, 59, 59, 61, 62, 62, 62, 66, 66, 72, 72, 72, 74, 74, 74, 81, 81, 88, 88, 88, 89, 89, 89, 94, 112, 130, 130, 130, 134, 134, 136, 136, 136, 137, 137, 137, 145, 145, 145, 152, 152, 174, 177, 177, 177, 216, 218, 218, 218]}, "(ζ, ζ, 0)": {"ζ = 0": [0, 0, 0, 30, 30, 31, 31, 31, 34, 34, 34, 35, 38, 38, 39, 51, 51, 51, 52, 52, 52, 52, 52, 57, 57, 57, 58, 58, 58, 66, 69, 69, 69, 70, 74, 74, 74, 76, 76, 83, 83, 83, 88, 88, 88, 89, 89, 104, 104, 104, 104, 104, 118, 129, 129, 139, 148, 148, 148, 152, 152, 153, 153, 153, 180, 180, 180, 184, 211, 212, 212, 214], "ζ = 1/4*": [12, 15, 29, 30, 30, 31, 31, 32, 32, 38, 38, 39, 39, 42, 44, 50, 50, 51, 51, 52, 53, 55, 56, 56, 56, 57, 59, 59, 61, 62, 67, 69, 72, 74, 75, 75, 76, 76, 78, 79, 79, 82, 86, 88, 91, 93, 95, 101, 101, 105, 106, 112, 120, 129, 132, 141, 144, 145, 148, 151, 152, 153, 153, 154, 178, 178, 180, 183, 211, 212, 214, 217], "ζ = 1/2": [22, 22, 24, 26, 31, 31, 32, 33, 40, 40, 41, 43, 43, 44, 46, 48, 50, 51, 52, 53, 54, 54, 55, 56, 59, 60, 62, 63, 65, 67, 69, 69, 71, 71, 72, 74, 76, 76, 78, 80, 81, 82, 83, 84, 91, 95, 97, 97, 104, 109, 112, 121, 122, 129, 136, 139, 140, 144, 149, 150, 152, 154, 154, 154, 176, 176, 181, 182, 212, 212, 216, 219]}, "(ζ, ζ, ζ)": {"ζ = 0": [0, 0, 0, 30, 30, 31, 31, 31, 34, 34, 34, 35, 38, 38, 39, 51, 51, 51, 52, 52, 52, 52, 52, 57, 57, 57, 58, 58, 58, 66, 69, 69, 69, 70, 74, 74, 74, 76, 76, 83, 83, 83, 88, 88, 88, 89, 89, 104, 104, 104, 104, 104, 118, 129, 129, 139, 148, 148, 148, 152, 152, 153, 153, 153, 180, 180, 180, 184, 211, 212, 212, 214], "ζ = 1/2*": [26, 26, 31, 31, 33, 33, 33, 33, 39, 39, 41, 41, 44, 44, 45, 45, 50, 50, 51, 51, 55, 55, 56, 56, 63, 63, 65, 65, 65, 65, 68, 68, 71, 71, 72, 72, 78, 78, 79, 79, 83, 83, 84, 84, 85, 85, 95, 95, 117, 117, 120, 120, 121, 121, 123, 123, 149, 149, 152, 152, 152, 152, 152, 152, 179, 179, 179, 179, 213, 213, 216, 216], "ζ = 1": [29, 29, 29, 31, 31, 32, 36, 36, 36, 43, 43, 43, 43, 43, 50, 50, 50, 53, 53, 53, 56, 57, 57, 59, 59, 59, 61, 62, 62, 62, 66, 66, 72, 72, 72, 74, 74, 74, 81, 81, 88, 88, 88, 89, 89, 89, 94, 112, 130, 130, 130, 134, 134, 136, 136, 136, 137, 137, 137, 145, 145, 145, 152, 152, 174, 177, 177, 177, 216, 218, 218, 218]}}, "density_of_states": {"bin_width_cm-1": 20, "percent_of_modes": [1, 14, 21, 19, 11, 5, 6, 11, 4, 1, 6]}, "mean_frequency_cm-1": 91, "mean_frequency_by_element_cm-1": {"Ag": 71, "Au": 72, "Se": 130}, "debye_temperature_of_the_mean_frequency_K": 175, "widest_gap_cm-1": 27, "branch_groups": [{"branches": 64, "range_cm-1": [0, 155], "kinetic_energy_percent": {"Ag": 56, "Se": 28, "Au": 16}}, {"branches": 4, "range_cm-1": [174, 184], "kinetic_energy_percent": {"Se": 98}}, {"branches": 4, "range_cm-1": [211, 219], "kinetic_energy_percent": {"Se": 60, "Au": 39}}], "zero_point_energy_meV_per_atom": 16.9, "vibrational_free_energy_meV_per_atom": {"50 K": 15, "100 K": 5, "200 K": -29, "298 K": -76, "600 K": -262, "1000 K": -569}, "vibrational_entropy_J_per_K_mol_atoms": {"50 K": 11.8, "100 K": 24.6, "200 K": 40.3, "298 K": 50.0, "600 K": 67.2, "1000 K": 79.9}, "isochoric_heat_capacity_J_per_K_mol_atoms": {"50 K": 15.2, "100 K": 21.1, "200 K": 23.8, "298 K": 24.4, "600 K": 24.8, "1000 K": 24.9}, "isochoric_specific_heat_at_298_K_J_per_g_K": 0.216, "mean_on_site_force_constant_N_per_m": {"Ag": 38, "Au": 99, "Se": 93}, "rms_displacement_along_one_axis_at_298_K_Å": {"Ag": 0.156, "Au": 0.147, "Se": 0.139}, "rms_displacement_along_one_axis_at_0_K_Å": {"Ag": 0.051, "Au": 0.043, "Se": 0.048}}, "measured": ["The measured standard entropy is 48.47 J/(K·mol of atoms), at 298 K, by galvanic cell measurements (Osadchii and Echmaeva, American Mineralogist, 2007).", "A measured entropy includes any share of the spins and of the conduction electrons, and what expansion adds, which a value at a fixed volume leaves out.", "Measured: standard entropy 290.8 J/(mol K) (powder, 298.15 K, EMF of solid-state galvanic cells).", "Measured: standard entropy 290.8 J/(mol K), or 48.47 J/(K·mol of atoms) (powder, 298.15 K, EMF of solid-state galvanic cells)."], "ground_state": {"method": "r²SCAN", "program": "dft", "energy_above_hull_meV_per_atom": 0, "magnetic_order": "none"}, "notes_on_the_results": {"notes": ["The zone's boundary is listed only where a wave doubles the cell. The softest mode there has 43% of its kinetic energy on Ag, 36% on Au and 21% on Se, and moves the atoms mostly across the wavevector.", "The remaining notes are on the crystal's structure and ground state.", "The ground state's band edges weren't searched for again with spin–orbit coupling, so its gap with that may be too wide."]}, "run_times": {"this_property": ["r²SCAN single point (24 atoms, 128 k-points): 78 s on 4 vCPUs (AMD EPYC).", "r²SCAN single point, 31 runs: from 66 s (24 atoms, 128 k-points) to 5.3 min (48 atoms, 64 k-points) on 16 vCPUs (AMD EPYC), summing to 2.0 h.", "r²SCAN DFPT permittivity and Born charges with their ground state (24 atoms, 5×5×5 k-mesh, further k-points of its own for the field's response): 2.5 min on 16 vCPUs (AMD EPYC).", "phonopy, phonon spectrum and thermal properties from given force constants (24 atoms): 3 s on 4 vCPUs (AMD EPYC).", "phonopy, phonon density of states from given force constants (24 atoms): 2 s on 4 vCPUs (AMD EPYC).", "phonopy, phonon dispersion from given force constants (24 atoms): 2 s on 4 vCPUs (AMD EPYC).", "Together these used 33 vCPU-hours."]}}